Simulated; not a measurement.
{"formula": "LaPd4Au", "space_group": "Cmmm", "property": "optical response and colour of a metal", "method": {"name": "r²SCAN", "program": "dft", "known_error": "In our tests on 21 metals, its reflectance near 633 nm missed the measured one by 4 percentage points in the median, but by 19 to 28 in copper, TiN and AuAl₂, and in an earlier test by 38 in VN."}, "notes": ["The spectrum is that of independent particles, without local fields or spin–orbit coupling. The free electrons' damping isn't calculated, but taken as 0.1 eV. The transitions between bands are smeared by 0.1 eV, and their lifetimes, which would smooth peaks and dips, are left out.", "A reflectance is a flat surface's at normal incidence, and the colour is that of its mirror reflection in daylight. They and ε are means over polarisations. The film is free-standing and has that mean ε, and the sunlight is AM1.5G. The sphere is far smaller than the wavelength, and a value for a range is a mean over photon energy.", "r²SCAN misplaces the f levels of La, so the transitions from or to them are unreliable.", "The lowest plasmon is taken as the first energy at which ε₁ rises through zero with an ε₂ under 2, or under 5 if that zero is sharp. The strongest peak of energy loss can lie far higher. Over 8 eV ε₁ often grazes zero, so the plasmon can be many eV wide, and another zero could have counted. Its energy hasn't been tested against measurement."], "structure": {"cell": {"a": 5.357, "b": 9.382, "c": 4.519}, "sites": [["La", "2a", 0, 0, 0], ["Pd", "4f", 0.25, 0.25, 0.5], ["Pd", "4i", 0, 0.3272, 0], ["Au", "2c", 0.5, 0, 0.5]], "relaxed_in": "r²SCAN", "starting_structure": "a guess, made by putting other elements into another crystal's structure, and relaxing or resizing it with learned potentials"}, "values": {"unscreened_plasma_energy_of_free_electrons_eV": 4.09, "least_unscreened_plasma_energy_over_polarisations_eV": 3.82, "polarisation_of_plasmon_and_onset": "along c", "lowest_plasmon_eV": 8.24, "interband_onset_eV": null, "reflectance_percent": {"450 nm": 56, "550 nm": 60, "633 nm": 60, "650 nm": 60}, "permittivity_at_633_nm": {"ε1": -2.4, "ε2": 26}, "interband_ε2": {"0.5 eV": 20, "0.75 eV": 22, "1 eV": 29, "1.25 eV": 30, "1.5 eV": 31, "2 eV": 25, "3 eV": 12, "5 eV": 6.2}, "plasmonic_quality_−ε1/ε2_at_633_nm": 0.09, "colour_CIELAB": {"L*": 82, "a*": -1, "b*": 4, "C*": 4}, "sunlight_absorbed_by_an_opaque_piece_percent": 41, "daylight_through_a_10_nm_film_percent": 20, "width_of_hyperbolic_range_eV": 0.0, "absorption_of_a_small_sphere_in_water_um2_per_um3": {"400 to 700 nm": 16, "700 to 1350 nm": 4.2}, "mean_interband_ε2_from_800_to_2500_nm": 27}, "ground_state": {"method": "r²SCAN", "program": "dft", "energy_above_hull_meV_per_atom": 0, "magnetic_order": "none"}, "notes_on_the_results": {"notes": ["The free electrons' plasma energy is 4.09 eV (4.0 along a, 3.8 along b and 4.5 along c). The plasmon is given for light polarised along c, where the crystal conducts best. That polarisation's ε₁ first rises through zero at 0.84 eV, but with an ε₂ of 27 that is too damped to count as a plasmon. The lowest zero that is sharp, or has little loss, is the plasmon at 8.24 eV.", "Up to 8 eV, the mean ε₂ of the transitions between bands has a local peak of 31 at 1.4 eV. For light polarised along c, the ε₂ of the transitions between bands is already over 1 at 0.3 eV, the lowest energy that is looked at, so no onset is given. A clear window, in which it stays under 1 just above the plasmon, is looked for only where the plasmon lies under 5 eV.", "At 633 nm, by axis, ε is −1.5 + 27i along a, 4.8 + 28i along b and −10 + 23i along c. Depending on the polarisation, it reflects 59% along a, 57% along b and 66% along c, a contrast of 9 points.", "The absorption of a small sphere of it in water has no strong, clear peak between 0.5 and 5 eV, but rises to 82 μm² per μm³ by 5 eV. The sphere's plasmon needs ε₁ near −3.5 and a small ε₂.", "From 1.39 eV to 2.28 eV, ε₁ is negative for one polarisation and positive for another, and that is the widest of several such stretches. But to count as hyperbolic it has to be larger in size than ε₂ in both, and no such range is 0.05 eV wide. Within that stretch it comes nearest at 1.67 eV, where ε is 4.9 + 26i along a, 9.8 + 29i along b and −11 + 32i along c.", "The remaining notes are on the crystal's structure and ground state.", "An estimate puts this formula's other structure higher. It rests on a stored DFT result in the DFT code's r²SCAN+rVV10, shifted by a fit to the scale of the DFT code's r²SCAN. Only the shift depends on a structure that a learned potential relaxed."]}, "run_times": {"this_property": ["r²SCAN single point with independent-particle optics (6 atoms, 504 k-points, 66 empty bands, k·p interpolation between the k-points): 58 min on 4 vCPUs (AMD EPYC)."]}}